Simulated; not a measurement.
{"material": "amorphous Fe₄₃Co₃₆B₂₁", "nominal_atomic_percent": {"B": 21.0, "Co": 36.0, "Fe": 43.0}, "how_its_cells_were_made": "The learned potential PET-OMat-S 1.0 cooled 4 melts of about 100 atoms (starting temperature 2700 to 2900 K) at 75 to 80 K/ps, with its pressure corrected to DFT's, to 45% of their starting temperature, and then to 300 K in a few ps. VASP, in r²SCAN at one k-point, with collinear spin from a ferromagnetic start, then relaxed each glass's atoms and volume at 0 K. So fast a quench leaves more disorder than a real glass has, and the composition may really crystallise or unmix.", "cell": "Number 2 of 4. One cell's values scatter about the glass's.", "atoms_in_the_cell": {"B": 21, "Co": 37, "Fe": 44}, "structure": {"method": "A learned potential's quench, relaxed in r²SCAN by VASP.", "cubic_cell_side_angstrom": 10.146, "positions_angstrom": {"B": [[1.17, 5.24, 0.2], [8.27, 4.47, 0.1], [8.98, 4.7, 7.09], [10.1, 3.73, 2.54], [0.41, 2.1, 9.13], [10.07, 2.04, 1.88], [4.37, 7.04, 8.29], [8.93, 8.2, 4.82], [1.2, 7.53, 7.05], [2.63, 5.79, 4.69], [2.2, 9.57, 4.05], [6.07, 3.36, 5.15], [1.03, 2.95, 5.46], [6.69, 9.66, 1.33], [5.65, 4.01, 8.36], [5.73, 6.92, 5.41], [8.19, 6.86, 1.94], [6.43, 2.47, 1.89], [5.12, 4.71, 1.42], [0.2, 6.66, 9.87], [3.48, 6.6, 9.67]], "Co": [[5.11, 8.87, 2.44], [2.16, 1.38, 4.63], [5.6, 6.0, 7.16], [4.15, 9.95, 4.56], [6.28, 9.71, 9.28], [3.85, 0.48, 8.95], [8.38, 9.09, 0.19], [0.0, 2.92, 7.38], [6.54, 7.67, 0.96], [8.41, 6.7, 9.98], [10.09, 0.71, 0.29], [8.3, 3.2, 1.7], [1.4, 0.55, 8.22], [9.35, 6.24, 5.52], [9.79, 8.85, 6.6], [7.55, 2.43, 4.1], [1.89, 6.26, 2.66], [0.45, 3.36, 0.6], [3.1, 6.76, 6.46], [9.81, 4.82, 8.99], [4.14, 2.9, 9.24], [1.16, 0.5, 2.36], [1.95, 7.25, 0.56], [6.34, 3.42, 0.1], [4.75, 5.15, 5.12], [8.55, 2.74, 9.2], [4.93, 3.1, 6.72], [2.67, 8.54, 2.46], [9.74, 5.5, 1.44], [9.63, 7.0, 3.34], [0.83, 4.75, 4.06], [7.02, 5.36, 1.37], [2.42, 2.47, 7.05], [7.07, 9.8, 7.1], [6.1, 4.06, 3.21], [2.4, 1.89, 0.39], [0.17, 9.49, 4.1]], "Fe": [[4.47, 8.44, 10.12], [3.1, 4.79, 0.55], [3.47, 0.68, 2.48], [3.96, 7.47, 4.27], [1.09, 5.04, 6.57], [3.91, 0.8, 6.7], [1.81, 3.71, 8.89], [4.27, 6.72, 1.65], [3.63, 4.8, 7.8], [6.36, 6.57, 3.42], [7.4, 5.03, 8.36], [0.26, 1.0, 6.07], [6.19, 0.73, 3.04], [10.02, 2.05, 3.9], [2.77, 8.48, 8.35], [7.83, 8.65, 2.95], [2.02, 2.92, 2.67], [0.31, 8.61, 9.06], [5.33, 5.67, 9.69], [3.72, 4.83, 3.08], [7.68, 2.71, 6.77], [0.08, 8.43, 1.57], [7.54, 1.21, 0.43], [2.2, 9.24, 6.09], [2.87, 3.8, 5.26], [4.32, 2.86, 1.73], [8.44, 4.92, 3.43], [8.69, 0.59, 2.44], [6.21, 8.86, 4.68], [1.75, 6.23, 8.54], [6.75, 7.56, 8.58], [8.91, 0.61, 8.19], [1.28, 7.43, 4.8], [7.18, 5.04, 5.62], [6.18, 1.75, 8.38], [4.43, 2.41, 4.18], [5.13, 0.98, 0.69], [2.16, 9.7, 0.36], [6.06, 1.15, 5.62], [7.53, 7.61, 6.27], [4.87, 8.54, 6.8], [9.26, 3.7, 5.33], [9.4, 6.78, 7.8], [8.24, 0.17, 4.99]]}}, "density": {"method": "The volume that VASP's r²SCAN gave after the learned potential's quench.", "known_error": "Against 31 measured amorphous metals it was 3% high on average, and its root-mean-square error in a change was 9%.", "g_per_cm3": 7.73}}